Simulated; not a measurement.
{"formula": "LiInWF6", "space_group": "C2/c", "property": "magnetic ground state among collinear orders", "method": {"name": "r²SCAN+U (U = 3 eV on W)", "program": "dft", "known_error": "On oxides and halides with a U in our tests, it told rightly whether a magnet has a net moment or is an antiferromagnet in 158 of 184, missed measured ordered moments by 0.3 μB on average, and gave an order to 10 of 11 that really have none. Its competing phases and elements may have used any of our builds. Put on one zero, their energies agreed within 0.13 meV per atom in nine of ten, but about one magnetic run in fifty ended in another state."}, "notes": ["The moments are spins alone, and a site's is that within a sphere whose radius is about 0.4 of its atom's shortest bond. That holds only a third to three quarters of a 4d or 5d ion's spin.", "A label such as F3 counts that element's sites, in the structure's order.", "The values with spin–orbit coupling rest on a further run, with no atom moved and the spins started along c. All the others leave it out.", "The gap in r²SCAN+U may be too narrow, but a U on Mo or W can also open a gap in a crystal that is really a metal.", "The magnetic orders were compared without spin–orbit coupling, which is strong on W, and can change which is lowest.", "With a U, an order of the d orbitals can distort a crystal far more than it really does."], "caution": "Some of these results are doubtful; see the notes after them.", "values": {"magnetic_order": "ferromagnetic", "kind_of_order_is_decided_in_this_method": false, "net_moment_μB_per_formula_unit": 2.0, "magnetisation_T": 0.16, "site_moments_μB": {"W": 0.93, "F3": 0.04}, "with_spin_orbit": {"sizes_of_spin_moments_μB": {"W": 0.91}, "net_spin_moment_μB_per_formula_unit": 1.95}, "without_it_on_the_same_k_points": {"sizes_of_spin_moments_μB": {"W": 0.93}, "net_spin_moment_μB_per_formula_unit": 2.0}, "list_of_orders": [{"order": "parallel spins", "energy_meV_per_magnetic_atom": 0}, {"order": "spins opposed in none of the W–W pairs at 5.29 Å and half at 6.61 Å", "energy_meV_per_magnetic_atom": 0.0}, {"order": "spins opposed in none of the W–W pairs at 5.29 Å and all at 6.61 Å", "energy_meV_per_magnetic_atom": 0.0}, {"order": "spins opposed in half of the W–W pairs at 5.29 Å and half at 6.61 Å", "energy_meV_per_magnetic_atom": 0.1}, {"order": "spins opposed in all of the W–W pairs at 5.29 Å and none at 6.61 Å", "energy_meV_per_magnetic_atom": 0.2}]}, "structure": {"cell": {"a": 5.473, "b": 9.058, "c": 11.945, "beta": 90.77}, "sites": [["Li", "4e", 0, 0.3139, 0.25], ["In", "4a", 0, 0, 0], ["W", "4e", 0, 0.6567, 0.25], ["F", "8f", 0.1359, 0.49, 0.3374], ["F", "8f", 0.184, 0.204, 0.843], ["F", "8f", 0.1883, 0.1681, 0.3387]], "relaxed_in": "r²SCAN+U (U = 3 eV on W)", "starting_structure": "a calculated one from the Alexandria database"}, "ground_state": {"method": "r²SCAN+U", "program": "dft", "energy_above_hull_meV_per_atom": 121}, "notes_on_the_results": {"notes": ["By their coarse meshes of k-points, the list's energies can be several meV off.", "The lowest orders that were compared lie within 1 meV per magnetic atom of each other, so in this method the crystal would order only below about 10 K, if at all, unless other pairs of spins couple more strongly.", "The crystal's relaxation began in space group P-31c with 18 atoms in the primitive cell, and didn't keep that symmetry.", "The lowest calculated mixture of competing phases rests on the fitted energy of W, with which that metal's compounds are usually off by 0.1 eV for each of its atoms, and seldom by over 0.3. Alloys and other metal-rich compounds of W are left out in r²SCAN+U, and one of them might lower the mixture.", "The magnetic order is undecided, since the lowest states are too close to rank with confidence. One of them has opposed spins and no net moment, and the values are for another.", "This is the lowest state found from 11 collinear starts. The list's distances and energies, per W, are from rougher runs with fewer k-points, on the structure relaxed from parallel spins. The gap depends on the order: in r²SCAN+U and on the same k-points, another state, with opposed spins and no net moment, has a gap that is 0.16 eV wider. The list leaves out further states, from +0.1 up.", "The electrons with a U may settle in several states, and this is the lowest that a search found in this cell. The orbitals with a U have less symmetry than the starting structure, and the atoms were free to follow. A run that starts from free atoms' orbitals, with high parallel spins, ends instead in another insulating state. That lies 10 meV per atom above the lowest state that a search of the orbitals finds, with both on a starting guess that a learned potential had relaxed and DFT hadn't."]}}